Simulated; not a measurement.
{"formula": "CaRh2PdB", "space_group": "P4/mmm", "property": "magnetic ground state among collinear orders", "method": {"name": "r²SCAN", "program": "dft", "known_error": "On metals with no moment on V to Ni or in an f shell in our tests, it told rightly whether a magnet has a net moment or is an antiferromagnet in 4 of 7, gave moments to 7 of 18 that have no magnetic order, and made weak magnets' moments several times too large. Its competing phases and elements may have used any of our builds. Put on one zero, their energies agreed within 0.13 meV per atom in nine of ten, but about one magnetic run in fifty ended in another state."}, "notes": ["The moments are spins alone, and a site's is that within a sphere whose radius is about 0.4 of its atom's shortest bond."], "caution": "Some of these results are doubtful; see the notes after them.", "values": {"magnetic_order": "ferromagnetic", "kind_of_order_is_decided_in_this_method": false, "net_moment_μB_per_formula_unit": 0.52, "magnetisation_T": 0.082, "site_moments_μB": {"Rh": 0.2, "Pd": 0.11}, "spin_polarisation_at_fermi_level_percent": -51, "list_of_orders": [{"order": "parallel spins", "energy_meV_per_magnetic_atom": 0}, {"order": "no moments", "energy_meV_per_magnetic_atom": 2.6}]}, "structure": {"cell": {"a": 4.177, "c": 4.245}, "sites": [["Ca", "1a", 0, 0, 0], ["Rh", "2e", 0, 0.5, 0.5], ["Pd", "1c", 0.5, 0.5, 0], ["B", "1d", 0.5, 0.5, 0.5]], "relaxed_in": "r²SCAN", "starting_structure": "a calculated one from the Alexandria database"}, "ground_state": {"method": "r²SCAN", "program": "dft", "energy_above_hull_meV_per_atom": 98}, "notes_on_the_results": {"notes": ["By their coarse meshes of k-points, the list's energies can be several meV off.", "The polarisation is averaged over about 0.1 eV, and is negative since it favours the minority spin.", "The magnetic order is undecided, since the lowest states are too close to rank with confidence. One of them has no moments, and the values are for another. DFT often gives a metal weak moments that the real one lacks, so this one's may not be real.", "This is the lowest state found from seven collinear starts. The list's distances and energies, per Rh or Pd atom, are from rougher runs with fewer k-points, on the structure relaxed from parallel spins. With the full k-points, and relaxed only where that promised a gain, the best other state lies 2.5 meV per Rh or Pd atom higher."]}}